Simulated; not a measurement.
{"formula": "Na3IrCl7", "space_group": "Cm", "property": "electric field gradients and quadrupole couplings", "method": {"name": "r²SCAN+rVV10", "program": "dft", "known_error": "These runs use the DFT code's usual PAW data, as the ground state did."}, "notes": ["The gradients are for atoms at rest. Vzz is the tensor's principal value of largest size. A coupling is the size of eQVzz/h, for the isotope's tabulated quadrupole moment Q (Stone, IAEA, INDC(NDS)-0833, 2021). A site's number counts its element's sites in the structure's order.", "Spin–orbit coupling is left out, which can move the gradients at and beside Ir. In our tests it moved some heavy elements' by next to nothing, and Bi's in Bi₂Se₃ by over half.", "The gradients are those of the magnetic state, whose order, uneven filling of the orbitals or slight distortion can give a site a gradient or an asymmetry that the structure's symmetry forbids. Where it makes a site's atoms differ, the largest is given. An NQR line leaves out the hyperfine field of that order, which would split it.", "The gradient at Ir depends on how its open d shell is filled, which spin–orbit coupling, left out here, can change. In our tests on four salts of Fe with nearly degenerate d orbitals, the splittings were mostly 1.6 to 3 times too large.", "The remaining notes are on the crystal's structure and ground state.", "Without a U, the gap in r²SCAN+rVV10 of a compound with moments on an open d shell can be several times too narrow.", "The magnetic orders were compared without spin–orbit coupling, which is strong on Ir, and can change which is lowest.", "r²SCAN+rVV10 can choose the wrong magnetic order, or give one to a crystal that really has none."], "caution": "Some of these results are doubtful; see the notes after them.", "values": {"sites": {"Na1": {"Vzz_1e21_V_per_m2": -1.15, "asymmetry": 0.57, "isotope": "23Na", "quadrupole_coupling_size_MHz": 2.88, "highest_NQR_line_MHz": 1.52}, "Na2": {"Vzz_1e21_V_per_m2": 1.15, "asymmetry": 0.85, "isotope": "23Na", "quadrupole_coupling_size_MHz": 2.89, "highest_NQR_line_MHz": 1.61}, "Ir": {"Vzz_1e21_V_per_m2": -32.0, "asymmetry": 0.02, "Vzz_axis": "towards a neighbouring Cl", "isotope": "191Ir", "quadrupole_coupling_size_MHz": 632, "highest_NQR_line_MHz": 316}, "Cl1": {"Vzz_1e21_V_per_m2": 1.58, "asymmetry": 0.56, "isotope": "35Cl", "quadrupole_coupling_size_MHz": 3.12, "highest_NQR_line_MHz": 1.64}, "Cl2": {"Vzz_1e21_V_per_m2": 23.2, "asymmetry": 0.01, "isotope": "35Cl", "quadrupole_coupling_size_MHz": 45.9, "highest_NQR_line_MHz": 22.9}, "Cl3": {"Vzz_1e21_V_per_m2": 19.7, "asymmetry": 0.1, "isotope": "35Cl", "quadrupole_coupling_size_MHz": 39.0, "highest_NQR_line_MHz": 19.5}, "Cl4": {"Vzz_1e21_V_per_m2": 20.8, "asymmetry": 0.28, "isotope": "35Cl", "quadrupole_coupling_size_MHz": 41.0, "highest_NQR_line_MHz": 20.8}, "Cl5": {"Vzz_1e21_V_per_m2": 20.6, "asymmetry": 0.34, "isotope": "35Cl", "quadrupole_coupling_size_MHz": 40.7, "highest_NQR_line_MHz": 20.7}}}, "structure": {"cell": {"a": 10.625, "b": 8.454, "c": 6.64, "beta": 95.69}, "sites": [["Na", "2a", 0, 0, 0], ["Na", "4b", 0.1662, 0.273, 0.4752], ["Ir", "2a", 0.6604, 0, 0.975], ["Cl", "2a", 0.0669, 0, 0.3918], ["Cl", "2a", 0.5317, 0, 0.2441], ["Cl", "2a", 0.7934, 0, 0.7066], ["Cl", "4b", 0.0326, 0.3068, 0.8083], ["Cl", "4b", 0.2872, 0.3052, 0.1307]], "relaxed_in": "r²SCAN+rVV10", "starting_structure": "a calculated one from the Alexandria database"}, "ground_state": {"method": "r²SCAN+rVV10", "program": "dft", "energy_above_hull_meV_per_atom": 82, "magnetic_order": "ferromagnetic", "kind_of_order_is_decided_in_this_method": false}, "notes_on_the_results": {"notes": ["By Löwdin's projections in the DFT code, Ir's d orbitals hold 7.38 electrons, and dxy + dx²−y² − (dxz + dyz)/2 − dz² is −0.53, with z along the axis of Vzz. These counts move charge from anions to cations, so they compare only between sites with like neighbours, and to about 0.03 electron. A positive imbalance makes Vzz more positive, but uneven p orbitals, which aren't counted, often outweigh it.", "The gradient at Ir is less sure than the known error says.", "Where the asymmetry is near 1, Vzz's sign and axis say little.", "The remaining notes are on the crystal's structure and ground state.", "The magnetic order is undecided, since the lowest states are too close to rank with confidence.", "The gap depends on the order: in r²SCAN+rVV10 and on the same k-points, another state, with opposed spins and no net moment, has a gap that is 0.13 eV wider.", "We don't give the band gap with spin–orbit coupling, which is in doubt."]}, "run_times": {"this_property": ["r²SCAN+rVV10 single point with electric field gradients (11 atoms, 144 k-points, spin-polarised): 4.4 min on 4 vCPUs (Intel Xeon).", "r²SCAN+rVV10 single point (11 atoms, 144 k-points, spin-polarised): 59 s on 16 vCPUs (Intel Xeon).", "Together these used 33 vCPU-minutes."]}}